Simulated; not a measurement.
{"formula": "ScTiCu4GaAl", "space_group": "P4/mmm", "property": "orbital make-up of the electronic states", "method": {"name": "r²SCAN, with Löwdin's projections of the states", "program": "our DFT code", "known_error": "In our tests on 61 crystals, our DFT code and VASP agreed within 0.05 eV on a centre and 1 point on a share nine times in ten, but another choice of orbitals often changes a share by 10 to 60% of itself, and typically moves a centre by 0.1 eV, or by 0.3 for an early metal's d and 0.7 for a metal's p."}, "notes": ["Our DFT code projects the states on free atoms' orbitals, made orthogonal by Löwdin's method, and our own script averages over energy, so counts and shares are approximate.", "A shell's centre is the mean energy of the middle 80% of its filled states, over all its element's atoms, and its marks are the means around their 10% and 90% points. Its count includes its share of the bonds, so a formally empty shell has one too.", "Energies are from the Fermi level, and states are counted down to −12 eV, or −17 for Sc 3d, Ti 3d, Ga 4s, Ga 4p and Al 3p. A shell may have gaps between its marks, so its centre is a mean and needn't be a level. Weight in a distant band can pull a mark far out, and the centre too.", "Densities of states are of both spins, and are converged to about 5%, except beside narrow peaks and in dips. Those at the Fermi level are averaged over about 0.1 eV, so beside a steep edge they take in its tail.", "The rest of the states lies in shells that aren't named, such as most elements' outer s, or in no orbital, as between the atoms. Most metals' empty p shells aren't projected on, so their neighbours' counts and shares take in part of that weight.", "The d shell of Sc is wide enough to take in part of the neighbours' states, so its weight in the filled states and at the Fermi level can be too high."], "structure": {"cell": {"a": 4.293, "c": 6.024}, "sites": [["Sc", "1a", 0, 0, 0], ["Ti", "1d", 0.5, 0.5, 0.5], ["Cu", "4i", 0, 0.5, 0.2607], ["Ga", "1b", 0, 0, 0.5], ["Al", "1c", 0.5, 0.5, 0]], "relaxed_in": "r²SCAN", "starting_structure": "a calculated one from the Open Quantum Materials Database"}, "values": {"filled_shells": {"Sc 3d": {"electrons_per_atom": 2.1, "centre_eV": -2.48, "lower_mark_eV": -5.7, "upper_mark_eV": -0.4}, "Ti 3d": {"electrons_per_atom": 3.1, "centre_eV": -2.18, "lower_mark_eV": -5.2, "upper_mark_eV": -0.4}, "Cu 3d": {"electrons_per_atom": 9.7, "centre_eV": -3.73, "lower_mark_eV": -4.6, "upper_mark_eV": -2.8}, "Ga 4s": {"electrons_per_atom": 1.2, "centre_eV": -7.55, "lower_mark_eV": -9.5, "upper_mark_eV": -2.6}, "Ga 4p": {"electrons_per_atom": 3.0, "centre_eV": -3.56, "lower_mark_eV": -6.4, "upper_mark_eV": -0.9}, "Al 3p": {"electrons_per_atom": 2.9, "centre_eV": -3.2, "lower_mark_eV": -6.0, "upper_mark_eV": -0.9}}, "states_at_the_fermi_level_per_eV_per_atom": 0.25, "mean_states_per_eV_per_atom_in_ranges_from_the_fermi_level": {"−1.5 to 0 eV": 0.44, "−0.3 to 0 eV": 0.25, "0 to 0.3 eV": 0.27, "0 to 1.5 eV": 0.54}, "shares_at_the_fermi_level_percent": {"Ti 3d": 34, "Sc 3d": 20, "Cu 3d": 13, "Ga 4p": 9, "Al 3p": 8, "Ga 4s": 1, "the rest": 16}, "states_at_the_fermi_level_per_eV_per_atom_of_its_element": {"Sc 3d": 0.39, "Ti 3d": 0.68, "Cu 3d": 0.063, "Ga 4s": 0.012, "Ga 4p": 0.18, "Al 3p": 0.16}}, "ground_state": {"method": "r²SCAN", "program": "our DFT code", "energy_above_hull_meV_per_atom": 11, "magnetic_order": "none"}, "notes_on_the_results": {"notes": ["Within 1.5 eV of the Fermi level the density of states, per eV and atom and averaged over about 0.1 eV, is highest (1.00) at +1.10 eV. Within 1.5 eV of the Fermi level it is lowest (0.25) at the Fermi level."]}, "run_times": {"this_property": ["Our DFT code, r²SCAN single point with density of states (8 atoms, 384 k-points, 2,475-point k-mesh for the density of states): 32 s on 4 vCPUs (AMD EPYC)."]}}